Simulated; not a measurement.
{"series": "Guests put into the same voids of amorphous ZrB₂, in which only the guest changes", "guest": "Ta", "host": "amorphous ZrB₂", "what": "One extra Ta atom, put in turn into each cell's roomiest void and the roomiest that lies 4.5 Å or more from that, and the lowest way that was found out of the place in which it comes to rest. That can be the site of a host atom, which it has pushed away. These are single hops, often uphill or with neighbours moving too, and not a path across the film.", "method": "Plane-wave PAW DFT in our DFT code, in neutral cells at the host's own lattice, with a Gaussian smearing of 0.1 eV and no vibrational terms. r²SCAN relaxed the atoms to about 0.025 eV/Å, and ran climbing-image elastic bands to 0.06, at the one k-point (¼, ¼, ¼) and without the program's default test that a top has only one unstable direction. Its energies are single points with a search for lower electronic states, on a shifted 2×2×2 mesh, with a smooth cutoff centred on 510 eV, and are extrapolated to no smearing. PBEsol and RPBE have the same structures, scaled to the host's volume in that functional, with no relaxation or search of their own, so a very low barrier can come out negative. They start from r²SCAN's state, or for a foreign guest from V to Ni afresh, with a moment on it.", "search": "The learned potential PET-MAD-S 1.6 let the guest fall, up to six times, to any lower state that it found within 2 Å or behind a barrier under 0.3 eV. It then pulled it in up to 16 directions until it rested in a well 2 Å or more away, and relaxed up to six of those paths. r²SCAN ran up to four of the lowest. From r²SCAN's start, another learned potential then made bands to up to 32 points around the guest, and r²SCAN ran up to three of the lowest. Where r²SCAN met a lower start, both searches proposed again from there, for up to six rounds in all. r²SCAN's lowest band from the last start that moves the guest 1.8 Å or more is given, with any that ends in a well preferred. In 1 of the voids a like guest's result pointed to a much lower path or site, so its path, or its whole structure with this guest in its place, was tried too, with more rounds from any lower start. ", "definitions": "The solution energy is the cell's with the guest, less the host's and that of an atom of the guest's element. Where the host relaxed to a lower state once the guest was taken out, that state is the reference (host_settled_by_eV). The barrier is the path's top over its start, and the top over the element is the sum of those two. Any settling of the glass along the path counts in its top and end. An element's reference is its crystal, relaxed in each functional: body-centred cubic Ta. A rate is (kT/h) exp(−barrier/kT), with that prefactor assumed, for a guest that is already at the start. It ignores the hop back, and so is no rate of diffusion. Neighbours lie within 0.45 Å of the sum of the two covalent radii. Charges and volumes are Bader's, and are null where the program warned of unstable basins at or beside the guest, and for Be, whose charges proved erratic. Moments are Hirshfeld's, and in a host that is otherwise no magnet a small one on the cell alone may be an artefact. atoms_near lists those within 3.6 Å of the guest, by their x, y and z from it in Å. band is at the one k-point, and gives each image's distance of the guest from its start in Å, and its energy in eV. Of the other bands, an unfinished one was usually stopped as too high, so its top is no saddle, and one to no well ends under 0.05 eV below its top. band's_warnings are the program's own codes. estimated_change_at_a_relaxed_volume_eV comes from the pressures and the bulk modulus, and isn't included in any value.", "lab_check": "This missed its check. It rests on three loose measurements of Cu's activation energy, with a mark of 25% on average. The last probably includes the energy of solution, and our mean top over the element is 58% under it. We found no value that we could use for amorphous Ta–N, Ta–Si–N, Ti–Si–N, W–N or a carbide. In 32 scored cases in metallic glasses the same barrier was on average 53% off, and too low in all. So these single hops' barriers and rates shouldn't be taken for those of long-range diffusion. No solution energy was checked.", "known_errors": "Sites differ, so in nitrides and carbides a case's mean solution energy has a standard error of about 0.24 eV (34% of its typical size), and its mean barrier one of 0.23 eV (18%). In other hosts those are 0.16 eV (26%) and 0.18 eV (16%). A missed path leaves a barrier too high, and a missed site leaves a solution energy too high and usually its barrier too low. A settling of the glass that no run exposed counts as binding, and leaves a solution energy too low. The later rounds of the search lowered the first round's top by over 0.1 eV in 161 of 791 voids. In 5% of hops the motion across the top is chiefly the host's, so the barrier of the guest's own step may differ. In 15 cases, a search twice as hard from another seed moved 90 solution energies by a mean of 0.24 eV (31% of their mean size): 22 down and 14 up by over 0.1 eV, and at worst by 2.0. It moved 88 barriers by a mean of 0.29 eV (22% of their mean size): 22 down and 24 up by over 0.1 eV, and at worst by 2.5. It moved those 15 cases' mean barriers by a mean of 0.16 eV (12% of their mean size). Going from the one k-point to the mesh moved 1309 barriers of voids and vacancies by a mean of 0.05 eV (5% of their mean size), and a 3×3×3 mesh then moved 16 voids' barriers by a mean of 0.02 eV (1% of their mean size). VASP's r²SCAN, on the same structures, differed from 23 barriers by a mean of 0.005 eV (0.5% of their mean size). The test of a top's order left 13 voids' barriers unchanged, 12 of them in metallic glasses. Three more, in trial cells of nitrides, gave no comparison, as the repeat found a lower start. No larger cell was tried.", "the_host": {"cells": "3 periodic cells with no surface, chosen from four or five for a low energy and no strong Bragg peak, though so small a cell can be partly ordered or demixed. Learned potentials quenched them from the melt (NEP89, under 1 GPa, at about 9 and 40 K/ps). The learned PET-MAD-S 1.6 annealed each briefly and kept whichever of 600 or more local disturbances, swaps of unlike atoms among them, lowered it, and r²SCAN relaxed it to about zero stress. Such a glass can still settle further, and a deposited film can be more porous, less pure or crystalline.", "atoms_in_a_cell": {"B": 80, "Zr": 40}, "in_r²SCAN_without_spin": {"density_g_cm3": 5.58, "one_cell's_rough_bulk_modulus_GPa": 190, "states_at_the_Fermi_level_per_eV_and_atom": 0.25, "mean_Bader_charges_e": {"B": -0.79, "Zr": 1.57}}}, "over_the_voids": {"solution_energy_eV": {"count": 6, "r²SCAN's_range": [1.52], "r²SCAN's_standard_error": 0.35, "methods'_agreement_beyond_0.05_eV": {"on_each_member's_sign": {"agree": 6, "disagree": 0}, "on_each_pair's_order": {"agree": 15, "disagree": 0}}}, "barrier_eV": {"count": 6, "r²SCAN's_range": [1.38, 5.54], "r²SCAN's_standard_error": 0.59, "methods'_agreement_beyond_0.05_eV": {"on_each_member's_sign": {"agree": 6, "disagree": 0}, "on_each_pair's_order": {"agree": 14, "disagree": 1}}}, "top_over_the_element_eV": {"count": 6, "r²SCAN's_range": [5.36], "r²SCAN's_standard_error": 0.69, "methods'_agreement_beyond_0.05_eV": {"on_each_member's_sign": {"agree": 6, "disagree": 0}, "on_each_pair's_order": {"agree": 15, "disagree": 0}}}}, "voids": [{"cell": 1, "took_the_site_of_a_host_atom": "B", "solution_energy_eV": {"r²SCAN": -0.19, "PBEsol": -0.32, "RPBE": -0.2}, "barrier_eV": {"r²SCAN": 5.54, "PBEsol": 5.69, "RPBE": 5.34}, "top_over_the_element_eV": {"r²SCAN": 5.36, "PBEsol": 5.37, "RPBE": 5.14}, "end_over_start_eV": {"r²SCAN": 3.65, "PBEsol": 4.1, "RPBE": 3.58}, "log10_of_the_hop's_rate_per_s": {"100 °C": {"r²SCAN": -61.9, "PBEsol": -64.0, "RPBE": -59.3, "spread": 4.7}, "400 °C": {"r²SCAN": -28.3, "PBEsol": -29.5, "RPBE": -26.8, "spread": 2.7}}, "in_r²SCAN": {"start's_distance_from_the_void_Å": 1.2, "at_the_start": {"neighbours": {"B": {"count": 7, "shortest_Å": 2.33, "mean_Å": 2.57}, "Zr": {"count": 8, "shortest_Å": 2.85, "mean_Å": 3.08}}, "charge_e": 0.68, "volume_Å³": 16.9, "moment_μB": 0.0}, "host_atoms_displaced_over_1_Å_at_the_start": {"B": 2}, "rise_in_the_cell's_pressure_on_insertion_GPa": 2.25, "estimated_change_at_a_relaxed_volume_eV": {"solution_energy": -0.12, "barrier": -0.31}, "at_the_top": {"neighbours": {"B": {"count": 5, "mean_Å": 2.36}, "Zr": {"count": 8, "shortest_Å": 2.57, "mean_Å": 3.19}}, "charge_e": 0.47, "volume_Å³": 18.3, "moment_μB": 0.0, "atoms_near": "B -0.91 -1.93 0.31; B -0.01 0.02 2.26; B -1.41 -0.90 1.60; B 1.66 -0.35 1.73; Zr 1.59 -1.97 -0.44; B 2.60 0.25 0.34; Zr 1.10 2.39 0.21; Zr -1.83 1.75 1.60; B 1.07 -1.02 -2.72; Zr -3.05 -0.46 -0.30; B 0.19 -2.36 -2.26; Zr 2.37 1.13 -2.17; Zr 0.61 -2.50 2.24; Zr -1.77 2.50 -1.65"}, "moving_most_across_the_top": "the guest", "at_the_end": {"neighbours": {"B": {"count": 7, "shortest_Å": 2.26, "mean_Å": 2.48}, "Zr": {"count": 8, "shortest_Å": 2.76, "mean_Å": 3.13}}, "charge_e": 0.67, "volume_Å³": 16.6, "moment_μB": 0.0}, "jump_Å": 3.67, "neighbours_left_behind": 11, "other_atoms_that_moved_over_1_Å": ["B 2.5", "B 2.3", "B 1.5"], "band": [[0.0, 0.0], [0.0, 0.54], [0.1, 1.01], [0.1, 1.9], [0.7, 3.42], [1.6, 5.67], [2.2, 5.5], [2.4, 5.46], [2.7, 4.96], [3.3, 4.79], [3.7, 3.73]], "other_bands'_tops_eV": ["7.18 (unfinished)", "9.01 (unfinished)"], "moved_with_spin": false, "rise_in_the_cell's_pressure_from_start_to_top_GPa": 2.09}}, {"cell": 1, "took_the_site_of_a_host_atom": "B", "solution_energy_eV": {"r²SCAN": 0.21, "PBEsol": 0.22, "RPBE": 0.17}, "barrier_eV": {"r²SCAN": 2.85, "PBEsol": 3.3, "RPBE": 2.84}, "top_over_the_element_eV": {"r²SCAN": 3.07, "PBEsol": 3.52, "RPBE": 3.01}, "end_over_start_eV": {"r²SCAN": 2.8, "PBEsol": 3.22, "RPBE": 2.8}, "log10_of_the_hop's_rate_per_s": {"100 °C": {"r²SCAN": -25.6, "PBEsol": -31.6, "RPBE": -25.4, "spread": 6.2}, "400 °C": {"r²SCAN": -8.2, "PBEsol": -11.5, "RPBE": -8.1, "spread": 3.4}}, "in_r²SCAN": {"start's_distance_from_the_void_Å": 1.4, "at_the_start": {"neighbours": {"B": {"count": 7, "shortest_Å": 2.26, "mean_Å": 2.44}, "Zr": {"count": 8, "shortest_Å": 2.81, "mean_Å": 3.18}}, "charge_e": 0.91, "volume_Å³": 16.1, "moment_μB": 0.0, "atoms_near": "B -1.11 0.65 -1.85; B 1.95 -0.52 1.07; B -0.80 2.00 -0.92; B 2.03 1.09 0.50; B -1.49 0.74 1.75; B 1.40 0.86 2.10; B -0.81 -2.60 0.31; Zr -0.07 -1.39 2.44; Zr -2.76 -1.15 0.53; Zr 0.25 2.91 0.96; Zr 1.23 1.91 -2.09; Zr -1.19 -1.85 -2.25; Zr 1.68 -2.65 -0.06; Zr -3.01 1.50 -0.27"}, "host_atoms_displaced_over_1_Å_at_the_start": {"B": 3}, "rise_in_the_cell's_pressure_on_insertion_GPa": 2.83, "estimated_change_at_a_relaxed_volume_eV": {"solution_energy": -0.19, "barrier": -0.44}, "at_the_top": {"neighbours": {"B": {"count": 5, "shortest_Å": 2.15, "mean_Å": 2.3}, "Zr": {"count": 7, "shortest_Å": 2.8, "mean_Å": 3.12}}, "charge_e": null, "moment_μB": 0.0, "atoms_near": "B 2.05 -0.45 0.42; B -1.78 -0.49 -1.29; B 1.22 -1.93 0.00; B -2.28 -0.56 0.28; B 1.14 -1.48 1.63; Zr -1.97 1.99 0.02; Zr 2.24 1.61 -0.71; Zr -0.04 0.29 -3.01; Zr -1.56 0.36 2.57; B 0.56 3.07 0.82; B 0.56 -0.96 3.05; Zr -1.02 -2.82 1.30; Zr 1.88 1.25 2.43; B -0.47 2.67 2.18; Zr 2.71 -1.34 -1.87; B -2.91 -1.59 1.38"}, "moving_most_across_the_top": "the guest", "at_the_end": {"neighbours": {"B": {"count": 7, "shortest_Å": 2.08, "mean_Å": 2.52}, "Zr": {"count": 7, "shortest_Å": 2.69, "mean_Å": 3.14}}, "charge_e": 0.59, "volume_Å³": 17.1, "moment_μB": 0.0}, "jump_Å": 2.32, "neighbours_left_behind": 7, "other_atoms_that_moved_over_1_Å": ["B 1.8", "Zr 1.4", "B 1.3", "B 1.2", "B 1.2", "B 1.1"], "band": [[0.0, 0.0], [0.0, 0.19], [0.2, 0.25], [0.5, 0.13], [0.3, 0.72], [0.3, 1.15], [0.5, 1.27], [1.3, 1.85], [1.6, 2.69], [2.0, 2.9], [2.3, 2.82]], "other_bands'_tops_eV": ["3.29 (unfinished)", "4.88 (unfinished)", "6.56 (unfinished)"], "moved_with_spin": false, "rise_in_the_cell's_pressure_from_start_to_top_GPa": 2.44}}, {"cell": 2, "solution_energy_eV": {"r²SCAN": 0.65, "PBEsol": 0.37, "RPBE": 0.55}, "barrier_eV": {"r²SCAN": 1.88, "RPBE": 1.9}, "top_over_the_element_eV": {"r²SCAN": 2.53, "PBEsol": 2.53, "RPBE": 2.45}, "end_over_start_eV": {"r²SCAN": 0.83, "PBEsol": 1.11, "RPBE": 1.0}, "log10_of_the_hop's_rate_per_s": {"100 °C": {"r²SCAN": -12.5, "PBEsol": -16.3, "RPBE": -12.8, "spread": 3.8}, "400 °C": {"r²SCAN": -0.9, "PBEsol": -3.0, "RPBE": -1.1, "spread": 2.1}}, "in_r²SCAN": {"start's_distance_from_the_void_Å": 0.7, "at_the_start": {"neighbours": {"B": {"count": 6, "shortest_Å": 2.27, "mean_Å": 2.52}, "Zr": {"count": 9, "shortest_Å": 2.72, "mean_Å": 3.21}}, "charge_e": 0.32, "volume_Å³": 18.3, "moment_μB": 0.0}, "host_atoms_displaced_over_1_Å_at_the_start": {"B": 1}, "rise_in_the_cell's_pressure_on_insertion_GPa": 1.88, "estimated_change_at_a_relaxed_volume_eV": {"solution_energy": -0.08, "barrier": -0.11}, "at_the_top": {"neighbours": {"B": {"count": 6, "shortest_Å": 2.33, "mean_Å": 2.56}, "Zr": {"count": 7, "shortest_Å": 2.56, "mean_Å": 3.05}}, "charge_e": 0.51, "volume_Å³": 17.2, "moment_μB": 0.0}, "moving_most_across_the_top": "the guest", "at_the_end": {"neighbours": {"B": {"count": 7, "shortest_Å": 2.28, "mean_Å": 2.47}, "Zr": {"count": 7, "shortest_Å": 2.52, "mean_Å": 3.02}}, "charge_e": 0.6, "volume_Å³": 15.9, "moment_μB": 0.0}, "jump_Å": 2.11, "neighbours_left_behind": 7, "other_atoms_that_moved_over_1_Å": ["B 1.8", "B 1.7", "B 1.2"], "band": [[0.0, 0.0], [0.0, -0.01], [0.1, 0.77], [0.1, 1.29], [0.2, 0.58], [0.2, 0.56], [0.5, 1.29], [1.0], [1.5, 1.63], [2.0, 1.1], [2.1, 0.98]], "other_bands'_tops_eV": ["2.50", "3.13 (unfinished)", "3.37 (unfinished)", "4.11 (unfinished)"], "moved_with_spin": false, "rise_in_the_cell's_pressure_from_start_to_top_GPa": 1.0}}, {"cell": 2, "took_the_site_of_a_host_atom": "B", "doubts": ["Some of these results are doubtful; see the notes after them."], "solution_energy_eV": {"r²SCAN": 1.52, "PBEsol": 1.57, "RPBE": 1.53}, "barrier_eV": {"r²SCAN": 2.97, "PBEsol": 2.85, "RPBE": 2.8}, "top_over_the_element_eV": {"r²SCAN": 4.49, "PBEsol": 4.42, "RPBE": 4.34}, "end_over_start_eV": {"r²SCAN": 0.48, "PBEsol": 0.47, "RPBE": 0.48}, "log10_of_the_hop's_rate_per_s": {"100 °C": {"r²SCAN": -27.3, "PBEsol": -25.6, "RPBE": -25.0, "spread": 2.3}, "400 °C": {"r²SCAN": -9.1, "PBEsol": -8.2, "RPBE": -7.8, "spread": 1.3}}, "in_r²SCAN": {"start's_distance_from_the_void_Å": 1.1, "at_the_start": {"neighbours": {"B": {"count": 8, "shortest_Å": 2.12, "mean_Å": 2.57}, "Zr": {"count": 8, "shortest_Å": 2.58, "mean_Å": 3.12}}, "charge_e": 0.6, "volume_Å³": 15.7, "moment_μB": 0.0, "atoms_near": "B -0.54 -1.95 -0.63; B 0.85 -1.12 -1.96; B 2.22 -0.51 -1.08; Zr 0.46 2.43 0.75; B -0.95 2.04 -1.31; B -1.08 0.99 2.21; B 0.62 0.69 2.52; B -0.87 -1.43 -2.18; Zr -1.47 -1.61 1.76; B 1.11 -0.91 2.44; Zr -2.63 1.02 0.29; Zr 1.55 -2.50 0.72; Zr 1.29 1.42 -2.40; Zr 3.02 0.38 1.27; B 2.17 -2.15 -1.62; Zr -1.88 0.46 -2.92; B -0.76 -3.47 -0.09; B 0.25 3.29 -1.35"}, "host_atoms_displaced_over_1_Å_at_the_start": {"B": 1}, "rise_in_the_cell's_pressure_on_insertion_GPa": 2.55, "estimated_change_at_a_relaxed_volume_eV": {"solution_energy": -0.15, "barrier": -0.05}, "at_the_top": {"neighbours": {"B": {"count": 6, "shortest_Å": 2.08, "mean_Å": 2.43}, "Zr": {"count": 8, "shortest_Å": 2.6, "mean_Å": 3.1}}, "charge_e": 0.54, "volume_Å³": 15.5, "moment_μB": 0.0}, "moving_most_across_the_top": "B, 2.1 Å from the guest", "at_the_end": {"neighbours": {"B": {"count": 9, "shortest_Å": 2.11, "mean_Å": 2.36}, "Zr": {"count": 7, "shortest_Å": 2.75, "mean_Å": 3.08}}, "charge_e": 0.95, "volume_Å³": 13.3, "moment_μB": 0.0}, "jump_Å": 3.71, "neighbours_left_behind": 11, "other_atoms_that_moved_over_1_Å": ["B 2.1"], "band": [[0.0, 0.0], [0.2, 0.74], [0.3, 3.0], [0.5, 1.92], [1.3, 0.8], [1.3, 2.5], [1.5, 2.55], [3.3, 1.79], [3.3, 0.84], [3.3, 0.59], [3.7, 0.33]], "other_bands'_tops_eV": ["3.31", "4.22 (unfinished)", "4.88 (unfinished)", "5.14 (unfinished)"], "moved_with_spin": false, "rise_in_the_cell's_pressure_from_start_to_top_GPa": 0.41}, "notes_on_the_results": {"doubts": ["The motion across the top is chiefly that of other atoms, so the barrier of the hopping atom's own step may differ."]}}, {"cell": 3, "solution_energy_eV": {"r²SCAN": -0.36, "PBEsol": -0.4, "RPBE": -0.34}, "barrier_eV": {"r²SCAN": 3.36, "PBEsol": 3.38, "RPBE": 3.21}, "top_over_the_element_eV": {"r²SCAN": 2.99, "PBEsol": 2.98, "RPBE": 2.87}, "end_over_start_eV": {"r²SCAN": 2.76, "PBEsol": 2.82, "RPBE": 2.62}, "log10_of_the_hop's_rate_per_s": {"100 °C": {"r²SCAN": -32.4, "PBEsol": -32.7, "RPBE": -30.4, "spread": 2.3}, "400 °C": {"r²SCAN": -12.0, "PBEsol": -12.1, "RPBE": -10.9, "spread": 1.2}}, "in_r²SCAN": {"start's_distance_from_the_void_Å": 1.4, "at_the_start": {"neighbours": {"B": {"count": 7, "shortest_Å": 2.27, "mean_Å": 2.49}, "Zr": {"count": 7, "shortest_Å": 2.93, "mean_Å": 3.2}}, "charge_e": 0.86, "volume_Å³": 16.9, "moment_μB": 0.0}, "host_atoms_displaced_over_1_Å_at_the_start": {"B": 3, "Zr": 1}, "rise_in_the_cell's_pressure_on_insertion_GPa": 2.7, "estimated_change_at_a_relaxed_volume_eV": {"solution_energy": -0.16, "barrier": -0.17}, "at_the_top": {"neighbours": {"B": {"count": 5, "shortest_Å": 2.23, "mean_Å": 2.35}, "Zr": {"count": 7, "shortest_Å": 2.65, "mean_Å": 3.05}}, "charge_e": 0.65, "volume_Å³": 16.7, "moment_μB": 0.0}, "moving_most_across_the_top": "B, 2.3 Å from the guest", "at_the_end": {"neighbours": {"B": {"count": 5, "mean_Å": 2.43}, "Zr": {"count": 7, "shortest_Å": 2.69, "mean_Å": 3.03}}, "charge_e": 0.57, "volume_Å³": 16.9, "moment_μB": 0.0}, "jump_Å": 3.28, "neighbours_left_behind": 11, "other_atoms_that_moved_over_1_Å": ["B 1.9"], "band": [[0.0, 0.0], [0.3, 0.37], [0.5, 0.48], [0.9, 0.78], [1.8, 1.63], [1.9, 2.27], [2.1, 2.41], [2.6, 2.79], [3.1, 3.26], [3.2, 2.95], [3.3, 2.76]], "other_bands'_tops_eV": ["3.57", "5.06 (unfinished)"], "moved_with_spin": false, "rise_in_the_cell's_pressure_from_start_to_top_GPa": 1.19}}, {"cell": 3, "barrier_eV": {"r²SCAN": 1.38, "PBEsol": 1.26, "RPBE": 1.3}, "end_over_start_eV": {"r²SCAN": 0.85, "PBEsol": 1.02, "RPBE": 0.89}, "log10_of_the_hop's_rate_per_s": {"100 °C": {"r²SCAN": -5.7, "PBEsol": -4.1, "RPBE": -4.7, "spread": 1.6}, "400 °C": {"r²SCAN": 2.8, "PBEsol": 3.7, "RPBE": 3.4, "spread": 0.9}}, "in_r²SCAN": {"start's_distance_from_the_void_Å": 0.9, "at_the_start": {"neighbours": {"B": {"count": 9, "shortest_Å": 2.28, "mean_Å": 2.44}, "Zr": {"count": 7, "shortest_Å": 2.8, "mean_Å": 3.08}}, "charge_e": 0.94, "volume_Å³": 14.2, "moment_μB": 0.0}, "host_atoms_displaced_over_1_Å_at_the_start": {"B": 4}, "rise_in_the_cell's_pressure_on_insertion_GPa": 2.05, "estimated_change_at_a_relaxed_volume_eV": {"solution_energy": -0.09, "barrier": 0.0}, "at_the_top": {"neighbours": {"B": {"count": 8, "shortest_Å": 2.2, "mean_Å": 2.4}, "Zr": {"count": 9, "shortest_Å": 2.66, "mean_Å": 3.32}}, "charge_e": 0.9, "volume_Å³": 14.6, "moment_μB": 0.0}, "moving_most_across_the_top": "B, 2.3 Å from the guest", "at_the_end": {"neighbours": {"B": {"count": 6, "shortest_Å": 2.21, "mean_Å": 2.38}, "Zr": {"count": 7, "shortest_Å": 2.68, "mean_Å": 3.06}}, "charge_e": 0.7, "volume_Å³": 15.7, "moment_μB": 0.0}, "jump_Å": 2.89, "neighbours_left_behind": 9, "other_atoms_that_moved_over_1_Å": ["B 1.7", "B 1.7", "B 1.5", "B 1.3"], "band": [[0.0, 0.0], [0.1, 0.47], [0.2, 0.79], [0.6, 1.02], [0.9, 1.34], [1.0, 0.43], [1.3, 0.77], [1.6, 0.95], [1.9, 1.15], [2.5, 0.66], [2.9, 0.5]], "band's_warnings": ["neb_end_point"], "other_bands'_tops_eV": ["1.82 (unfinished)", "2.53 (unfinished)", "4.69 (unfinished)", "3.41 (unfinished)"], "moved_with_spin": false, "rise_in_the_cell's_pressure_from_start_to_top_GPa": 0.0}}], "run_times": ["a search for paths on the learned potential PET-MAD-S 1.6 (121 atoms): 5,800 s on 16 vCPUs (AMD EPYC).", "r²SCAN relaxations and elastic bands in our DFT code, for a guest in a void, 15 runs (121 atoms): 29 to 111 s each on one H100.", "searches for saddles and their ends with a learned potential, and not DFT, 7 runs (121 atoms): 23 to 137 s each on one shared H100.", "searches for lower electronic states, and single points in r²SCAN, PBEsol and RPBE, in our DFT code, 8 runs (120 to 121 atoms): 23 to 64 s each on one H100.", "a search for paths on the learned potential PET-MAD-S 1.6 (121 atoms): 1,286 s on 4 vCPUs (AMD EPYC).", "r²SCAN relaxation of an element's crystal in our DFT code (1 atoms): 11 s on 8 vCPUs (AMD EPYC).", "PBEsol relaxation of an element's crystal in our DFT code (1 atoms): 8 s on 8 vCPUs (AMD EPYC).", "RPBE relaxation of an element's crystal in our DFT code (1 atoms): 9 s on 8 vCPUs (AMD EPYC).", "searches for lower electronic states, and single points in r²SCAN, PBEsol and RPBE, in our DFT code (120 atoms): 20 s on one H200."]}